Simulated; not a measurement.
{"formula": "HfZrNi6", "space_group": "P6_3/mmc", "property": "orbital make-up of the electronic states", "method": {"name": "r²SCAN, with Löwdin's projections of the states", "program": "our DFT code", "known_error": "In our tests on 61 crystals, our DFT code and VASP agreed within 0.05 eV on a centre and 1 point on a share nine times in ten, but another choice of orbitals often changes a share by 10 to 60% of itself, and typically moves a centre by 0.1 eV, or by 0.3 for an early metal's d and 0.7 for a metal's p."}, "notes": ["Our DFT code projects the states on free atoms' orbitals, made orthogonal by Löwdin's method, and our own script averages over energy, so counts and shares are approximate.", "A shell's centre is the mean energy of the middle 80% of its filled states, over all its element's atoms, and its marks are the means around their 10% and 90% points. Its count includes its share of the bonds, so a formally empty shell has one too.", "Energies are from the Fermi level, and states are counted down to −12 eV, or −17 for Hf 5d and Zr 4d. A shell may have gaps between its marks, so its centre is a mean and needn't be a level. Weight in a distant band can pull a mark far out, and the centre too.", "Densities of states are of both spins, and are converged to about 5%, except beside narrow peaks and in dips. Those at the Fermi level are averaged over about 0.1 eV, so beside a steep edge they take in its tail.", "The rest of the states lies in shells that aren't named, such as most elements' outer s, or in no orbital, as between the atoms. Most metals' empty p shells aren't projected on, so their neighbours' counts and shares take in part of that weight.", "These states are calculated without spin–orbit coupling, which would split Hf 5d."], "structure": {"cell": {"a": 5.248, "c": 8.51}, "sites": [["Hf", "2a", 0, 0, 0], ["Zr", "2c", "1/3", "2/3", 0.25], ["Ni", "6g", 0.5, 0, 0], ["Ni", "6h", 0.8221, 0.6442, 0.25]], "relaxed_in": "r²SCAN", "starting_structure": "a calculated one, made by putting other elements into a structure from the Materials Project or the Crystallography Open Database and relaxing it with the learned potential PET-OMat"}, "values": {"filled_shells": {"Hf 5d": {"electrons_per_atom": 3.2, "centre_eV": -3.24, "lower_mark_eV": -5.0, "upper_mark_eV": -1.4}, "Zr 4d": {"electrons_per_atom": 3.2, "centre_eV": -3.49, "lower_mark_eV": -5.2, "upper_mark_eV": -1.4}, "Ni 3d": {"electrons_per_atom": 8.9, "centre_eV": -2.31, "lower_mark_eV": -3.9, "upper_mark_eV": -1.1}}, "states_at_the_fermi_level_per_eV_per_atom": 0.16, "mean_states_per_eV_per_atom_in_ranges_from_the_fermi_level": {"−1.5 to 0 eV": 1.13, "−0.3 to 0 eV": 0.1, "0 to 0.3 eV": 0.2, "0 to 1.5 eV": 0.81}, "shares_at_the_fermi_level_percent": {"Ni 3d": 54, "Zr 4d": 10, "Hf 5d": 7, "the rest": 29}, "states_at_the_fermi_level_per_eV_per_atom_of_its_element": {"Hf 5d": 0.098, "Zr 4d": 0.13, "Ni 3d": 0.12}}, "ground_state": {"method": "r²SCAN", "program": "our DFT code", "energy_above_hull_meV_per_atom": 5, "magnetic_order": "none"}, "notes_on_the_results": {"notes": ["Within 1.5 eV of the Fermi level the density of states, per eV and atom and averaged over about 0.1 eV, is highest (2.67) at −1.35 eV. Within 1.5 eV of the Fermi level it is lowest (0.072) at −0.25 eV."]}, "run_times": {"this_property": ["Our DFT code, r²SCAN single point with density of states (16 atoms, 256 k-points, 1,800-point k-mesh for the density of states): 46 s on 16 vCPUs (Intel Xeon)."]}}